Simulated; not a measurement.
{"fragment": "acac", "formula": "C5H7O2", "abbreviations": {"acac": "acetylacetonate, C5H7O2"}, "face": "Ru(10-15)", "about": "Part of a network of reactions for the thermal atomic layer deposition of Ru on itself. The slab was cut from the crystal at rev-vdW-DF2's lattice (a = 2.711, c = 4.276 Å), and is 7.2 Å thick, with its lowest 50% of atoms held. It has narrow (0001) terraces, between steps of both close-packed sorts. In rev-vdW-DF2's tests of this slab with Cl, CO and an adatom, a finer k-mesh than the energies' moved an energy of adsorption by up to 0.01 eV (0.6%), a wider cell (where the site was the same) by 0.01 eV (0.6%), and more held layers by 0.13 eV (7.0%), where the percentages are of those energies' mean size.", "method": "Plane-wave PAW DFT. rev-vdW-DF2 made the structures and vibrations, from starts that learned potentials proposed, and r²SCAN+rVV10, optB88-vdW and RPBE are single points on those structures. optB88-vdW is close kin to rev-vdW-DF2, so their agreement shows little, and RPBE has no dispersion, so it binds large fragments too weakly. A star marks what is adsorbed. Each fragment is alone in its cell on a clean face, where a film that grows is crowded and rough. Energies are electronic, with no zero-point energy unless they say so. The slab is Ru80, with its lowest 40 atoms held, in a cell of 1.35 nm² by 25 Å, with a dipole correction. Its k-mesh is 2×2 shifted for structures and 3×3 for energies, which are extrapolated from a Gaussian smearing of 0.2 eV. Each energy had a search for lower electronic states. rev-vdW-DF2's also tested for a magnet, and the other methods have spin only where it found one. Free molecules and solids were relaxed in rev-vdW-DF2 too, in cells and meshes of their own, and each method has one cutoff for them and the slab. Atoms count as bonded within 1.22 times the sum of their covalent radii plus 0.1 Å, and hollows of different stacking aren't told apart. Wavenumbers are with the slab held still, so by the reduced mass the stretch of a bond to one of its atoms is too low, by up to about half where that atom is much the lighter.", "search": "The learned potential PET-MAD relaxed 112 starts, which were made by docking it at random sites. It then tried 96 changes to the lowest. Another learned potential relaxed 144 more starts. DFT relaxed 6 of the proposed structures.", "known_errors": ["Against 9 binding energies of H, O and small molecules on Ru, Rh and Ir, derived from measurements, the mean absolute error was 0.33 eV (29% of the mean size) in rev-vdW-DF2, 0.49 (43%) in r²SCAN+rVV10, 0.33 (29%) in optB88-vdW and 0.29 (25%) in RPBE. In rev-vdW-DF2, all of them were too strong. RPBE's error is mostly that of NH₃ and two alkanes, which it binds too weakly or not at all. In rev-vdW-DF2, 7 differences between them of over 0.2 eV (0.61 on average) were 25% off, and 100% had the right sign. So rev-vdW-DF2 missed our pass mark (0.2 eV and 25%, with differences under 50% off and 85% right in sign). Trends between faces are barely tested. No measured case had a halogen, a precursor or a large ligand, or was on Mo or a compound.", "A random 75 early fragments were searched again, about three times as hard and from another seed. In rev-vdW-DF2 that found a state over 0.1 eV lower (3% of a mean formation energy) in 6 of them, by at most 0.8 eV. The larger ones among them had had about 50 to 65 starts on PET-MAD, where later ones have 112."], "first_starts_that_became_something_else_on_PET-MAD": {"CH3C(O)CC(CH3)O* + H*": 1}, "formation_energy_eV": {"reaction": "5 CH4(g) + 2 H2O(g) → acac* + 8.5 H2(g)", "rev-vdW-DF2": 2.91, "r²SCAN+rVV10": 3.26, "optB88-vdW": 2.78, "RPBE": 5.17, "range": "2.39 eV, 68% of their mean size (0.48 eV without RPBE)", "signs": "agree"}, "in_rev-vdW-DF2": {"bonded": "O to 1 Ru (×2); C to 1 Ru (×2)", "bonds_to_the_slab_Å": {"O6–Ru(s)": [2.06], "C7–Ru(s)": [2.2], "C9–Ru(s)": [2.23], "O14–Ru(s)": [1.98]}, "own_bonds_Å": {"C1–C5": 1.51, "C5–O6": 1.31, "C5–C7": 1.44, "C7–C9": 1.45, "C9–C10": 1.5, "C9–O14": 1.36}, "bader_charge_e": -0.77, "bader_charges_e": {"C1": 0.01, "C5": 0.68, "O6": -1.07, "C7": -0.14, "C9": 0.5, "C10": 0.02, "O14": -1.0}, "work_function_eV": {"clean": 4.87, "with_it": 4.62}, "d_band_centre_of_the_bonded_atoms_when_clean_eV": -1.32, "largest_move_of_a_slab_atom_Å": 0.09, "wavenumbers_cm-1": "57 82 90 107 161 163 197 205 302 309 343 370 399 471 528 576 592 787 846 888 957 983 988 992 1116 1181 1261 1319 1339 1341 1385 1407 1415 1419 1421 2909 2929 2965 2998 3038 3040 3052", "poses_and_their_eV_above_it_on_the_structures_mesh": [["O to 1 Ru (×2); C to 1 Ru (×2)", 0.0], ["C to 1 Ru (×2); O to 1 Ru (×2)", 0.0], ["C to 1 Ru (×3); O to 1 Ru (×2)", 0.09], ["O to 2 Ru (×2)", 0.31]], "structure_Å": "C1 0.00 0.00 2.61; H2 0.09 1.03 2.25; H3 0.89 -0.57 2.32; H4 -0.05 0.01 3.71; C5 -1.28 -0.63 2.10; O6 -2.30 0.17 1.91; C7 -1.31 -2.06 2.03; H8 -0.36 -2.55 2.26; C9 -2.44 -2.94 1.81; C10 -3.84 -2.62 2.23; H11 -4.56 -3.18 1.61; H12 -3.97 -2.94 3.28; H13 -4.05 -1.54 2.15; O14 -2.14 -4.27 1.75; Ru(s) -2.08 0.62 -0.09; Ru(s) -1.76 -2.06 -0.12; Ru(s) -1.51 -4.68 -0.08"}, "run_times": ["a search for a fragment's poses with the learned potential PET-MAD (94 atoms): 1,312 s on 16 vCPUs (Intel Xeon).", "relaxations with a learned potential, and not DFT (94 atoms): 36 s on one shared H100.", "rev-vdW-DF2 relaxation of a slab, 7 runs (80 to 94 atoms): 45 to 1,073 s each on 16 vCPUs (AMD EPYC, Intel Xeon).", "rev-vdW-DF2 single point on a slab, with a search for lower electronic states, 4 runs (80 to 94 atoms): 31 to 1,062 s each on 16 vCPUs (AMD EPYC, Intel Xeon).", "r²SCAN+rVV10 single point on a slab, with a search for lower electronic states, 2 runs (80 to 94 atoms): 170 to 536 s each on 16 vCPUs (AMD EPYC, Intel Xeon).", "optB88-vdW single point on a slab, with a search for lower electronic states, 2 runs (80 to 94 atoms): 45 to 118 s each on 16 vCPUs (AMD EPYC).", "RPBE single point on a slab, with a search for lower electronic states, 2 runs (80 to 94 atoms): 39 to 95 s each on 16 vCPUs (AMD EPYC, Intel Xeon).", "rev-vdW-DF2 force constants of an adsorbate by finite differences in the DFT code, 3 runs (94 atoms): 705 to 1,298 s each on 16 vCPUs (AMD EPYC, Intel Xeon)."]}